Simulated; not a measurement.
{"formula": "SrPt4Bi12", "space_group": "Im-3", "property": "plasma frequency and Fermi velocity", "method": {"name": "r²SCAN+rVV10", "program": "The DFT code and BoltzTraP2 26.3.1", "known_error": "In our tests on 28 metals, its plasma frequencies missed the measured ones by 13% in the median and were mostly too high, most of all in the magnets Fe and FeSn, at 1.7 and 2.6 times the measured."}, "notes": ["BoltzTraP2 interpolated the bands from 1256 irreducible k-points. The sums over the Fermi surface are at 300 K, without spin–orbit coupling. The plasma frequency is Drude's, unscreened. All electrons are taken to have one mean free path λ, which isn't calculated. Correlations that make electrons heavier are left out."], "structure": {"cell": {"a": 9.931}, "sites": [["Sr", "2a", 0, 0, 0], ["Pt", "8c", 0.25, 0.25, 0.25], ["Bi", "24g", 0, 0.1586, 0.3382]], "relaxed_in": "r²SCAN+rVV10", "starting_structure": "a calculated one from the Alexandria database"}, "values": {"plasma_frequency_eV": 3.56, "rms_fermi_velocity_1e5_m_per_s": 5.49, "resistivity_times_mean_free_path_1e-16_ohm_m2": 23.4}, "ground_state": {"method": "r²SCAN+rVV10", "program": "dft", "energy_above_hull_meV_per_atom": 45, "magnetic_order": "none"}, "notes_on_the_results": {"notes": ["On their own k-mesh, these sums have 0.46 states per eV and atom at the Fermi level."]}, "run_times": {"this_property": ["r²SCAN+rVV10 single point with band energies, 12 runs (17 atoms, 5×5×5 k-mesh): from 8 s (bands at 18 k-points) to 2.0 min (bands at 628 k-points) on 16 vCPUs, summing to 11 min.", "BoltzTraP2, band interpolation and Boltzmann transport, 6 runs (17 atoms, 6 bands): from 3 s (18 irreducible k-points) to 18 s (1,256 irreducible k-points) on 4 vCPUs (AMD EPYC), summing to 38 s.", "Together these used 3.0 vCPU-hours."]}}